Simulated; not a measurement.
{"formula": "Ti3VIr6", "space_group": "P2_1/m", "property": "magnetic ground state among collinear orders", "method": {"name": "r²SCAN", "program": "dft", "known_error": "On metals of V to Ni other than oxides and halides in our tests, it told rightly whether a magnet has a net moment or is an antiferromagnet in 82 of 96, made strong magnets' net moments 14% too large on average, and gave moments to 13 of 22 that have no magnetic order. Its competing phases and elements may have used any of our builds. Put on one zero, their energies agreed within 0.13 meV per atom in nine of ten, but about one magnetic run in fifty ended in another state."}, "notes": ["The moments are spins alone, and a site's is that within a sphere whose radius is about 0.4 of its atom's shortest bond.", "The values with spin–orbit coupling rest on a further run, with no atom moved and the spins started along c. All the others leave it out.", "Plain r²SCAN's moments in the antiferromagnetic metals that we tested were about right where the measured ones are large, but 1 to 2 μB too high where those are about 2 μB or less. Plain r²SCAN also gives moments, small or large, to many metals that have no magnetic order."], "caution": "Some of these results are doubtful; see the notes after them.", "structure": {"cell": {"a": 7.438, "b": 4.397, "c": 9.56, "beta": 111.62}, "sites": [["Ti", "2e", 0.0722, 0.25, 0.2125], ["Ti", "2e", 0.3055, 0.25, 0.025], ["Ti", "2e", 0.6554, 0.25, 0.6327], ["V", "2e", 0.8876, 0.25, 0.433], ["Ir", "2e", 0.0799, 0.25, 0.716], ["Ir", "2e", 0.2716, 0.25, 0.5057], ["Ir", "2e", 0.4844, 0.25, 0.8276], ["Ir", "2e", 0.5165, 0.25, 0.3344], ["Ir", "2e", 0.7044, 0.25, 0.1349], ["Ir", "2e", 0.8808, 0.25, 0.9195]], "relaxed_in": "r²SCAN", "starting_structure": "a calculated one from the Alexandria database"}, "values": {"magnetic_order": "antiferromagnetic", "kind_of_order_is_decided_in_this_method": false, "net_moment_μB_per_formula_unit": 0.0, "site_moments_μB": {"V": [0.93, -0.93]}, "with_spin_orbit": {"sizes_of_spin_moments_μB": {"V": 0.91}}, "without_it_on_the_same_k_points": {"sizes_of_spin_moments_μB": {"V": 0.93}}, "list_of_orders": [{"order": "the ground state's order (spins opposed in none of the V–V pairs at 2.77 Å, all at 6.72 Å and all at 8.46 Å)", "energy_meV_per_magnetic_atom": -3.1}, {"order": "parallel spins", "energy_meV_per_magnetic_atom": 0}, {"order": "spins opposed in none of the V–V pairs at 2.77 Å, none at 6.72 Å and all at 8.46 Å", "energy_meV_per_magnetic_atom": 0.7}, {"order": "spins opposed in none of the V–V pairs at 2.77 Å, all at 6.72 Å and none at 8.46 Å", "energy_meV_per_magnetic_atom": 0.9}, {"order": "spins opposed in all of the V–V pairs at 2.77 Å, none at 6.72 Å and all at 8.46 Å (0.5 μB on V)", "energy_meV_per_magnetic_atom": 87}]}, "ground_state": {"method": "r²SCAN", "program": "dft", "energy_above_hull_meV_per_atom": 78}, "notes_on_the_results": {"notes": ["By their coarse meshes of k-points, the list's energies can be several meV off.", "The magnetic order is undecided, since the lowest states are too close to rank with confidence. One of them has a net moment of 1.1 μB per formula unit, and the values are for another. Spins are parallel out to 4.40 Å, and opposed in all of the V–V pairs at 6.72 Å and in none at 6.81 Å. The spins form alternating (1 0 −2) layers, 4.6 Å apart.", "This is the lowest state found from 12 collinear starts. The list's distances and energies, per V, are from rougher runs with fewer k-points, on the structure relaxed from parallel spins. With the two compared states relaxed and with the full k-points, this state lies 2.2 meV per V below parallel spins. The list leaves out further states, from +16.2 up."]}}